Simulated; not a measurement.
{"material": "amorphous Si₈₂Al₁₈ oxynitride with 74% N", "family": "silicate glasses and oxynitrides", "design": {"base": "Si", "second": "Al", "second_percent": 18, "third": null, "third_percent": 0, "fourth": null, "fourth_percent": 0, "nitrogen": 74}, "nominal_atomic_percent": {"Al": 7.52, "N": 43.09, "O": 15.14, "Si": 34.25}, "method": "One cell of this glass, which learned potentials quenched from the melt and DFT then relaxed. One cell's values scatter about the glass's. Springs kept the hot anions from pairing. So fast a quench leaves more disorder than a real glass has, and the composition may really crystallise or unmix. VASP then calculated the cells in r²SCAN+rVV10 at one k-point, without spin. A cell counts as relaxed if no force is over 0.15 eV/Å. A learned potential proposes how the ions follow a strain or a field, and directions in which it slides are pinned. That can leave one cell's modulus a fifth too high. The moduli are Voigt's averages, an upper bound. Neighbours are counted within 1.32 times the cation's usual distance to its three nearest anions, and their means are over the cations. The mean bond length averages each kind of bond's median. The formation energy is from the elements' crystals and molecules, whose runs had their own cutoff and k-meshes, with no correction. The electrons' responses are plain r²SCAN's. The spectrum is of independent electrons on a finer mesh, with the empty bands raised by HSE06's shift. Tauc's line is fitted where α is 30,000 to 200,000 per cm, and no gap is given where it ends well below the cells' lowest transitions. The index is at 633 nm, from ε∞ in a finite field, with that spectrum's dispersion.", "check_against_measurements": {"summary": "Against measurements on dense films and bulk glasses of oxides and oxynitrides, this method's mean error, and its root-mean-square error in a change, were: density 1% low and 5% (45 cases); Young's modulus 18% low and 21% (29 cases); index 1% high and 3% (34 cases); dielectric constant κ 3% low and 37% (76 cases); Tauc gap 13% low and 23% (31 cases, and 1 with no value). Over amorphous materials of all sorts, they were 1% high and 2% for 50 bond lengths, and 1% high and 13% for 53 coordination numbers. No formation energy or thermal conductivity was compared.", "properties": {"density": {"bar": "met", "least_change_taken_as_resolved": "12%"}, "Young's modulus": {"bar": "missed, with an error in a change of 21% (23% among films), against a bar of 11% and 64% for predicting no change", "least_change_taken_as_resolved": "26%"}, "refractive index": {"bar": "missed, with an error in a change of 4.1% among films, against a bar of 3.5% and 19% for predicting no change", "least_change_taken_as_resolved": "7%"}, "dielectric constant κ": {"bar": "missed, with an error in a change of 37% (45% among films), against a bar of 15% and 90% for predicting no change", "least_change_taken_as_resolved": "45%"}, "Tauc gap": {"bar": "missed, with an error in a change of 23%, against a bar of 9% and 39% for predicting no change", "least_change_taken_as_resolved": "26%"}, "mean bond length": {"bar": "missed, with an error in a change of 2.7% among films, against a bar of 2% and 22% for predicting no change", "least_change_taken_as_resolved": "4%"}, "mean coordination number": {"bar": "missed, with an error in a change of 13% (15% among films), against a bar of 10% and 69% for predicting no change", "least_change_taken_as_resolved": "17%"}}}, "atoms_in_the_cell": {"Al": 8, "N": 44, "O": 16, "Si": 35}, "density_g_per_cm3": 2.987, "youngs_modulus_gpa": 207.076, "mean_coordination": 4.047, "mean_bond_length_angstrom": 1.751, "formation_energy_ev_per_atom": -1.581, "static_dielectric_constant": 7.9, "refractive_index": 1.914, "tauc_gap_ev": 4.864, "bulk_modulus_gpa": 145.818, "shear_modulus_gpa": 81.957, "electronic_dielectric_constant": 3.578, "hse06_gap_between_levels_at_gamma_ev": 4.571, "failures": [], "structure_from_the_learned_potential": {"cubic_cell_side_angstrom": 10.496, "positions_angstrom": {"Al": [[6.667, 8.019, 8.312], [7.852, 5.153, 7.155], [7.844, 2.59, 3.609], [2.399, 7.628, 5.285], [6.725, 3.199, 9.268], [2.652, 3.028, 2.313], [1.381, 7.85, 7.943], [10.472, 3.791, 5.124]], "N": [[3.923, 0.72, 3.408], [9.215, 7.585, 5.573], [2.635, 8.58, 6.811], [4.57, 2.879, 1.937], [6.315, 9.383, 9.589], [8.277, 6.71, 0.892], [7.477, 8.982, 7.004], [0.9, 0.53, 9.394], [9.964, 2.927, 10.174], [1.992, 7.704, 9.708], [6.555, 1.261, 3.171], [7.29, 3.484, 7.615], [1.988, 4.714, 9.733], [7.346, 1.085, 6.108], [4.017, 3.167, 4.455], [1.667, 3.712, 5.993], [5.04, 9.774, 5.772], [8.19, 3.869, 2.25], [3.04, 9.097, 4.137], [6.327, 1.471, 10.153], [4.883, 3.789, 9.918], [10.209, 8.656, 8.111], [1.111, 6.428, 6.628], [6.31, 5.823, 6.251], [0.108, 5.353, 4.095], [3.923, 0.753, 0.092], [0.331, 4.268, 1.575], [2.879, 1.092, 5.928], [7.624, 6.215, 3.707], [8.866, 0.312, 9.492], [9.521, 2.156, 4.755], [2.2, 9.277, 1.798], [3.639, 5.091, 7.682], [7.275, 9.23, 4.215], [2.924, 2.338, 8.559], [2.605, 4.829, 2.888], [7.767, 9.748, 1.4], [3.467, 6.017, 5.423], [1.509, 2.322, 3.667], [10.22, 8.843, 0.452], [1.291, 6.658, 1.409], [2.048, 2.429, 0.661], [6.857, 3.544, 4.86], [4.203, 10.448, 8.131]], "O": [[6.146, 5.316, 1.51], [1.041, 7.761, 4.132], [4.998, 7.642, 7.569], [5.073, 2.3, 6.935], [9.671, 1.757, 2.194], [0.373, 10.333, 3.598], [8.015, 6.574, 8.43], [9.261, 8.088, 2.877], [5.234, 5.466, 3.734], [5.266, 9.327, 2.218], [9.648, 10.238, 6.033], [6.031, 6.376, 9.72], [3.823, 6.129, 0.51], [9.77, 1.944, 7.515], [7.711, 4.433, 10.042], [9.383, 4.953, 6.229]], "Si": [[3.716, 10.466, 4.925], [1.437, 9.139, 3.397], [0.101, 1.435, 3.523], [9.071, 1.236, 6.192], [9.499, 3.229, 1.406], [2.27, 6.221, 0.036], [8.271, 7.785, 4.142], [5.185, 5.38, 0.26], [6.579, 2.636, 6.341], [6.766, 9.931, 5.774], [2.292, 5.183, 6.53], [4.856, 2.218, 0.46], [4.166, 9.075, 7.111], [3.793, 4.87, 4.04], [7.663, 6.021, 9.951], [10.27, 6.256, 5.51], [8.848, 8.345, 1.344], [2.361, 1.314, 9.94], [5.1, 0.056, 9.539], [1.303, 8.23, 0.727], [2.507, 2.544, 5.047], [9.97, 1.595, 9.117], [3.726, 9.711, 2.562], [6.538, 5.233, 4.658], [0.996, 3.645, 0.143], [9.172, 8.843, 6.77], [7.438, 10.484, 10.346], [4.99, 2.065, 3.338], [6.712, 10.056, 2.772], [7.66, 5.517, 2.122], [3.364, 3.957, 8.942], [3.752, 1.444, 7.358], [1.029, 5.444, 2.64], [10.222, 9.697, 9.459], [4.726, 6.092, 6.752]]}}, "structure_relaxed_by_dft": {"cubic_cell_side_angstrom": 10.481, "positions_angstrom": {"Al": [[6.637, 7.984, 8.337], [7.852, 5.142, 7.143], [7.829, 2.585, 3.607], [2.392, 7.613, 5.277], [6.722, 3.19, 9.261], [2.661, 3.029, 2.31], [1.372, 7.849, 7.916], [10.455, 3.778, 5.115]], "N": [[3.918, 0.717, 3.411], [9.199, 7.569, 5.569], [2.622, 8.585, 6.789], [4.57, 2.884, 1.941], [6.309, 9.371, 9.595], [8.282, 6.705, 0.892], [7.45, 8.947, 7.013], [0.901, 0.533, 9.379], [9.95, 2.923, 10.152], [1.986, 7.703, 9.675], [6.549, 1.26, 3.174], [7.276, 3.479, 7.608], [1.975, 4.715, 9.698], [7.334, 1.075, 6.107], [4.005, 3.159, 4.443], [1.658, 3.701, 5.991], [5.026, 9.757, 5.775], [8.166, 3.862, 2.245], [3.036, 9.077, 4.129], [6.321, 1.474, 10.153], [4.885, 3.788, 9.903], [10.186, 8.637, 8.107], [1.114, 6.427, 6.609], [6.307, 5.827, 6.249], [0.105, 5.337, 4.084], [3.914, 0.752, 0.113], [0.308, 4.285, 1.558], [2.856, 1.083, 5.928], [7.614, 6.207, 3.704], [8.851, 0.317, 9.475], [9.501, 2.144, 4.736], [2.204, 9.264, 1.791], [3.644, 5.079, 7.669], [7.264, 9.217, 4.218], [2.922, 2.331, 8.556], [2.604, 4.832, 2.874], [7.765, 9.742, 1.407], [3.464, 6.004, 5.412], [1.504, 2.328, 3.657], [10.212, 8.844, 0.457], [1.296, 6.654, 1.392], [2.055, 2.449, 0.657], [6.848, 3.537, 4.865], [4.191, 10.424, 8.142]], "O": [[6.128, 5.344, 1.5], [1.037, 7.737, 4.121], [4.97, 7.631, 7.571], [5.059, 2.276, 6.917], [9.665, 1.757, 2.175], [0.377, 10.319, 3.592], [8.042, 6.544, 8.413], [9.257, 8.077, 2.881], [5.233, 5.447, 3.731], [5.265, 9.317, 2.215], [9.629, 10.209, 6.028], [6.05, 6.374, 9.673], [3.822, 6.138, 0.467], [9.764, 1.94, 7.487], [7.702, 4.416, 10.052], [9.376, 4.932, 6.213]], "Si": [[3.701, 10.447, 4.927], [1.436, 9.121, 3.386], [0.102, 1.436, 3.506], [9.056, 1.224, 6.175], [9.472, 3.231, 1.392], [2.263, 6.221, 0.009], [8.255, 7.774, 4.142], [5.186, 5.386, 0.238], [6.571, 2.626, 6.34], [6.753, 9.906, 5.781], [2.287, 5.17, 6.521], [4.849, 2.219, 0.466], [4.151, 9.062, 7.11], [3.787, 4.859, 4.03], [7.689, 6.004, 9.936], [10.254, 6.246, 5.496], [8.844, 8.342, 1.35], [2.357, 1.315, 9.934], [5.089, 0.048, 9.548], [1.309, 8.225, 0.714], [2.497, 2.534, 5.045], [9.956, 1.596, 9.09], [3.723, 9.7, 2.562], [6.536, 5.222, 4.658], [0.987, 3.656, 0.138], [9.142, 8.819, 6.774], [7.43, 10.477, 10.341], [4.984, 2.061, 3.336], [6.709, 10.044, 2.777], [7.645, 5.514, 2.116], [3.363, 3.949, 8.931], [3.738, 1.428, 7.356], [1.026, 5.442, 2.627], [10.206, 9.689, 9.446], [4.721, 6.084, 6.739]]}}, "run_times": ["melt and quench on the learned potential PET-MAD-S 1.6 (with VASP's single points, to correct its pressure), 6 runs (98 to 103 atoms): 6,496 to 8,122 s each on 4 vCPUs (AMD EPYC).", "r²SCAN+rVV10 relaxation in VASP, 6 runs (98 to 103 atoms): 198 to 329 s each on 16 vCPUs (AMD EPYC, Intel Xeon).", "r²SCAN response to a field in VASP, 4 runs (98 to 103 atoms): 433 to 1,147 s each on 16 vCPUs (AMD EPYC, Intel Xeon).", "r²SCAN+rVV10 force constants in VASP, 4 runs (98 to 103 atoms): 408 to 1,226 s each on 16 vCPUs (AMD EPYC).", "r²SCAN+rVV10 elastic constants in VASP, 6 runs (98 to 103 atoms): 571 to 1,103 s each on 16 vCPUs (AMD EPYC, Intel Xeon).", "HSE06 levels in VASP, 4 runs (98 to 103 atoms): 82 to 128 s each on 16 vCPUs (AMD EPYC, Intel Xeon).", "r²SCAN optical spectrum in VASP, 4 runs (98 to 103 atoms): 306 to 576 s each on 16 vCPUs (AMD EPYC, Intel Xeon)."]}